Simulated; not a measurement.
{"formula": "TbCuW2O8", "space_group": "P-1", "property": "effective masses", "method": {"name": "r²SCAN without spin–orbit coupling or phonons, as the bare bands' conductivity masses, averaged over each edge's carriers at 300 K", "program": "Our DFT code and BoltzTraP2 26.3.1"}, "notes": ["A carrier's mass is the harmonic mean over directions.", "The distance to the next band is the least at one k-point, among the states within 0.1 eV of the edge.", "Spin–orbit coupling on its heavy atoms can change the masses markedly.", "Real 4f levels, which are left out, can lie within the gap, and then take the place of a band edge.", "Coordinates of k are in the reciprocal axes of the conventional cell.", "The remaining notes are on the crystal's structure and ground state.", "Tb is calculated as trivalent, with its 4f electrons held in the core, so their moment and levels are left out. Its PAW file is pslibrary's, regenerated with an added f projector that was set by agreement with VASP.", "r²SCAN binds monovalent Cu in oxides too weakly against divalent Cu and the metal, by about 0.1 eV for each Cu atom in our test against measurement. So it makes Cu₂O unstable against CuO and Cu, though the real one is stable. Tb's filled 4f level can really lie above the anions' bands, and narrow the gap greatly.", "r²SCAN puts Cu's and Ag's filled d levels too high, so such a compound's gap is typically 0.8 to 1.5 eV too narrow, and can close.", "The ground state's values with spin–orbit coupling are our DFT code's without it, plus the changes that VASP finds in r²SCAN, since our DFT code can't add it with our PAW files that hold 4f electrons in the core."], "caution": "Some of these results are doubtful; see the notes after them.", "values": {"electron_mass_mₑ": 3.9, "electron_masses_by_direction_mₑ": {"at 9° from the normal to the bc plane": 2.2, "at 12° from [01−1]": 4.8, "at 8° from [011]": 8.5}, "electron_density_of_states_mass_mₑ": 4.8, "effective_density_of_conduction_states_at_300_K_per_cm3": 2.6e+20, "conduction_bottom_at": "zone-boundary point k = (0, 0, 0.5)", "distance_to_the_next_conduction_band_eV": 0.27, "hole_mass_mₑ": 15, "hole_masses_by_direction_mₑ": {"at 5° from [110]": 8.2, "at 14° from the normal to the ab plane": 23, "at 14° from [1−10]": 32}, "hole_density_of_states_mass_mₑ": 15, "effective_density_of_valence_states_at_300_K_per_cm3": 1.5e+21, "valence_top_at": "near k = (0.15, 0.31, −0.63)", "distance_to_the_next_valence_band_eV": 0.0}, "structure": {"cell": {"a": 6.981, "b": 7.255, "c": 7.339, "alpha": 114.51, "beta": 115.66, "gamma": 90.69}, "sites": [["Tb", "2i", 0.1757, 0.2849, 0.4507], ["Cu", "2i", 0.2732, 0.6851, 0.0642], ["W", "2i", 0.2526, 0.2962, 0.0196], ["W", "2i", 0.3513, 0.8914, 0.7034], ["O", "2i", 0.0311, 0.3073, 0.0862], ["O", "2i", 0.1345, 0.9833, 0.8007], ["O", "2i", 0.1712, 0.334, 0.7738], ["O", "2i", 0.1799, 0.6325, 0.5562], ["O", "2i", 0.2853, 0.9825, 0.5013], ["O", "2i", 0.3838, 0.1832, 0.2641], ["O", "2i", 0.4515, 0.5446, 0.2442], ["O", "2i", 0.4844, 0.8288, 0.0172]], "relaxed_in": "r²SCAN", "starting_structure": "a measured one from the Crystallography Open Database"}, "ground_state": {"method": "r²SCAN", "program": "our DFT code", "energy_above_hull_meV_per_atom": 22, "magnetic_order_without_4f_moments": "none"}, "notes_on_the_results": {"notes": ["HSE06 puts the valence top at zone-boundary point k = (0, 0.5, −0.5), so the holes' masses may differ from these.", "The gap of these bands, 1.55 eV, is well under HSE06's with spin–orbit coupling, 2.70, so their edges may be other states than the real ones, or have other shapes."], "on_the_method": {"known_error": "We have no test on bands as narrow as its electrons' and holes', whose masses depend strongly on the functional, and whose real carriers often hop as small polarons."}}, "run_times": {"this_property": ["Our DFT code, r²SCAN single point with band energies, 4 runs (24 atoms, 36 k-points): from 15 s (bands at 92 k-points) to 30 s (bands at 320 k-points) on 16 vCPUs (AMD EPYC), summing to 1.7 min.", "Our DFT code, r²SCAN single point with band energies (24 atoms, 36 k-points, bands at 1 k-point): 14 s on 4 vCPUs (AMD EPYC).", "BoltzTraP2, band interpolation and Boltzmann transport (24 atoms, 7 bands, 351 irreducible k-points): 4 s on 4 vCPUs (AMD EPYC).", "Together these used 28 vCPU-minutes."]}}